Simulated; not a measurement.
{"formula": "Rb3La3NpSe8", "space_group": "R-3m", "property": "electric field gradients and quadrupole couplings", "method": {"name": "r²SCAN+rVV10", "program": "dft", "known_error": "In our tests on 74 crystals, none a known magnet or with a U, 83 quadrupole couplings lay typically 10% from the measured ones, but small ones can be far off, and in four salts with nearly degenerate d orbitals Fe's Mössbauer splittings were mostly 1.6 to 3 times too large."}, "notes": ["The gradients are for atoms at rest. Vzz is the tensor's principal value of largest size. A coupling is the size of eQVzz/h, for the isotope's tabulated quadrupole moment Q (Stone, IAEA, INDC(NDS)-0833, 2021). A site's number counts its element's sites in the structure's order.", "Spin–orbit coupling is left out, which can move the gradients at and beside Np. In our tests it moved some heavy elements' by next to nothing, and Bi's in Bi₂Se₃ by over half.", "The gradients are those of the magnetic state, whose order, uneven filling of the orbitals or slight distortion can give a site a gradient or an asymmetry that the structure's symmetry forbids. Where it makes a site's atoms differ, the largest is given. An NQR line leaves out the hyperfine field of that order, which would split it.", "The remaining notes are on the crystal's structure and ground state.", "A partly filled 5f shell has several states in r²SCAN, and a calculation can end in one that is up to 0.1 eV per atom above the lowest, with another gap and another ranking of the magnetic orders.", "The ground state's moments on neptunium are the spins alone, without the orbital moments that spin–orbit coupling brings. The real moments on neptunium, and their order, may be quite different, or they may vanish.", "r²SCAN puts the filled 5f levels of neptunium too high and the empty ones too low, so the real gap may be much wider than r²SCAN's.", "With spin–orbit coupling a gap in r²SCAN+rVV10 is usually too narrow, so it needn't be nearer the real one than the gap without.", "r²SCAN+rVV10 can choose the wrong magnetic order, or give one to a crystal that really has none."], "caution": "The crystal's structure or ground state is in some doubt; see the notes after the results.", "structure": {"cell": {"a": 8.748, "c": 23.907}, "sites": [["Rb", "9d", 0.5, 0, 0.5], ["La", "9e", 0.5, 0, 0], ["Np", "3a", 0, 0, 0], ["Se", "6c", 0, 0, 0.2652], ["Se", "18h", 0.158, 0.842, 0.065]], "relaxed_in": "r²SCAN+rVV10", "starting_structure": "a calculated one from the Alexandria database"}, "values": {"sites": {"Rb": {"Vzz_1e21_V_per_m2": -3.99, "asymmetry": 0.19, "isotope": "87Rb", "quadrupole_coupling_size_MHz": 12.9, "highest_NQR_line_MHz": 6.47}, "La": {"Vzz_1e21_V_per_m2": 5.9, "asymmetry": 0.28, "Vzz_axis": "at 74° to its shortest bond (to Se)", "isotope": "139La", "quadrupole_coupling_size_MHz": 29.4, "highest_NQR_line_MHz": 6.24}, "Np": {"Vzz_1e21_V_per_m2": null}, "Se1": {"Vzz_1e21_V_per_m2": 1.8, "asymmetry": 0.0}, "Se2": {"Vzz_1e21_V_per_m2": 2.16, "asymmetry": 0.65}}}, "ground_state": {"method": "r²SCAN+rVV10", "program": "dft", "energy_above_hull_meV_per_atom": 23, "magnetic_order": "antiferromagnetic", "kind_of_order_is_decided_in_this_method": false}, "notes_on_the_results": {"notes": ["In 10²¹ V/m², Vzz comes out as +12.5 (asymmetry 0.00) at Np. That isn't given as a value, since the f shell may be partly filled, and this calculation can't be relied on for which of its orbitals are filled.", "The remaining notes are on the crystal's structure and ground state.", "The magnetic order is undecided, since the orders that were compared may have ended in different structures or states.", "The ground state's band edges weren't searched for again with spin–orbit coupling, so its gap with that may be too wide."]}, "run_times": {"this_property": ["r²SCAN+rVV10 single point with electric field gradients (30 atoms, 64 k-points, spin-polarised): 3.0 min on 16 vCPUs (AMD EPYC)."]}}